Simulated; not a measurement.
{"formula": "SrAgZnGa2", "space_group": "I-4m2", "property": "electric field gradients and quadrupole couplings", "method": {"name": "r²SCAN", "program": "dft", "known_error": "In our tests on 74 crystals, 83 quadrupole couplings of various elements lay typically 10% from the measured ones, and within 25% four times in five, though small ones can be far off."}, "notes": ["The gradients are for atoms at rest. Vzz is the tensor's principal value of largest size. A coupling is the size of eQVzz/h, for the isotope's tabulated quadrupole moment Q (Stone, IAEA, INDC(NDS)-0833, 2021)."], "caution": "Some of these results are doubtful; see the notes after them.", "structure": {"cell": {"a": 4.464, "c": 10.564}, "sites": [["Sr", "2a", 0, 0, 0], ["Ag", "2c", 0, 0.5, 0.25], ["Zn", "2d", 0, 0.5, 0.75], ["Ga", "4e", 0, 0, 0.3788]], "relaxed_in": "r²SCAN", "starting_structure": "a calculated one from the Open Quantum Materials Database"}, "values": {"sites": {"Sr": {"Vzz_1e21_V_per_m2": 1.43, "asymmetry": 0.0, "isotope": "87Sr", "quadrupole_coupling_size_MHz": 10.6, "highest_NQR_line_MHz": 1.76}, "Ag": {"Vzz_1e21_V_per_m2": 0.96, "asymmetry": 0.0}, "Zn": {"Vzz_1e21_V_per_m2": -0.32, "asymmetry": 0.0, "isotope": "67Zn", "quadrupole_coupling_size_MHz": 0.952, "highest_NQR_line_MHz": 0.286}, "Ga": {"Vzz_1e21_V_per_m2": 1.71, "asymmetry": 0.68, "Vzz_axis": "along c (towards a neighbouring Ga)", "isotope": "69Ga", "quadrupole_coupling_size_MHz": 7.05, "highest_NQR_line_MHz": 3.79}}}, "ground_state": {"method": "r²SCAN", "program": "dft", "energy_above_hull_meV_per_atom": 22, "magnetic_order": "none"}, "notes_on_the_results": {"notes": ["By Löwdin's projections, Ga's p orbital along the axis of Vzz holds 0.81 electrons, and the two across it 0.93 each on average. These counts move charge from anions to cations, so they compare only between sites with like neighbours, and to about 0.03 electron. In our tests an imbalance of under 0.2 electron followed the gradient poorly.", "At Sr, Ag and Zn, a coarser mesh of k-points may change the gradient by up to a quarter, or by 0.04 × 10²¹ V/m² where it is small."]}, "run_times": {"this_property": ["r²SCAN single point with electric field gradients, 2 runs (5 atoms): 29 s (1,728 k-points) and 47 s (3,888 k-points) on 4 vCPUs (AMD EPYC).", "r²SCAN single point (5 atoms, 864 k-points): 26 s on 4 vCPUs (AMD EPYC).", "Together these used 6.8 vCPU-minutes."]}}